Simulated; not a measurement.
{"material": "amorphous Ge₁O₁.₇₁N₀.₁₉ on Si", "family": "amorphous insulators on silicon, germanium and other cubic channels", "design": {"channel": "Si", "host": "Ge", "guest": null, "share": 0.1, "nitrogen": 0.1}, "what": "one periodic stack of amorphous Ge₁O₁.₇₁N₀.₁₉ and Si(001), with two interfaces", "formula": "Ge44N10O89Si88", "method": "A stack is periodic, with two abrupt interfaces on Si(001), and has no native oxide, interlayer, hydrogen or fixed charge. The insulator has just enough extra anions to take the electrons of the faces' cut bonds. The insulator was melted and quenched between the faces by the learned potential PET-MAD, with every mass set to 25 u, under restraints that keep the channel whole, its back bonds free of anions, the anions apart and the film unpolarised. Then r²SCAN relaxed it for up to about eight steps at one k-point, with the channel's inner planes held, and lined up the two sides by the potentials at their atoms. The insulator's edges are medians over 6 cells of the glass alone, which PET-MAD quenched and r²SCAN relaxed. They are from PBE0 with 1/ε∞ of exact exchange, in one snapshot of PET-MAD's zero-point and 300 K vibrations. The channel's edges are HSE06's at r²SCAN's lattice, with the valence edge raised as spin–orbit coupling raises r²SCAN's. The code is our DFT code, but for the channel's lattice and spin–orbit shift and the glass's ε∞, which are VASP's.", "check_against_measurements": {"summary": "This method failed its check, against internal photoemission from one group on 12 channels and photoemission from seven groups on silicon. Between channels, a change in the insulator's conduction edge over the channel's valence edge was 0.68 eV off (root mean square), where 0.5 was allowed and predicting no change gives 0.70. A change of insulator was 0.69 eV off for electrons, against 0.64, and 0.87 for holes, against 0.92. Without silica, both were about twice as far off as predicting no change. Against internal photoemission, the conduction edges of insulators other than silica lay 0.5 eV too low on silicon, on average, and 0.5 eV too high on germanium. Barriers for holes were 0.7 eV too high on average, and Al₂O₃'s and HfO₂'s on silicon 0.9 to 2.3 eV too high. Nine of the alloy channels weren't compared, SiGe among them. The channel's gap, which the barrier for electrons subtracts, is unchecked, as are the density, the permittivity and the bonds.", "properties": {}}, "caveats": ["The potential feels no long-range field, and it sets where the ions near the interface end up, and so the interface's dipole. Melting eight pairs again in r²SCAN moved their mean barriers by up to 0.7 eV, and the standard errors leave that out.", "A stack has a gap if r²SCAN gives it over 0.3 eV at its one k-point. The others are averaged in, and the mean is unsound if they are the majority.", "By our own rule, a cell is partly crystallised if its cations' strongest Bragg peak is over half a perfect crystal's. Glassy ones have 0.15 to 0.4 of it, and some lie between.", "The hybrid's gaps of these glasses can miss those of real films by about 2 eV either way. Silica's is 9.9 eV against a measured 8.9 (Afanas'ev and Stesmans, 2000)."], "this_stack": {"electron_barrier_ev": null, "hole_barrier_ev": null, "r2scan_gap_at_one_k_point_ev": 0.121}, "mean_of_all_stacks": {"electron_barrier_ev": null, "hole_barrier_ev": null, "percent_with_a_gap": 40.0}, "partly_crystallised": false, "strongest_bragg_peak_of_the_cations": 0.241, "mean_atom_of_the_channel_faces": {"bonds_to_insulator_anions": 2.062, "bonds_to_insulator_cations": 0.0, "bonds_along_the_face": 0.0, "share_with_under_four_bonds": 0.0}, "largest_force_left_ev_angstrom": 0.062, "quench_ps": 14.1, "structure_from_learned_potential": {"lattice_angstrom": [[10.88, 0.0, 0.0], [0.0, 10.88, 0.0], [0.0, 0.0, 34.801]], "sites_fractional": [["Si", 0.0202, 0.0207, 0.3858], ["Si", 0.234, 0.2194, 0.3893], ["Si", 0.9569, 0.4995, 0.4112], ["Si", 0.2704, 0.791, 0.3988], ["Si", 0.4961, 0.986, 0.3926], ["Si", 0.7802, 0.2709, 0.3891], ["Si", 0.5263, 0.5189, 0.3895], ["Si", 0.7366, 0.7247, 0.3858], ["Si", 0.1422, 0.3626, 0.3477], ["Si", 0.3839, 0.122, 0.3524], ["Si", 0.1327, 0.8742, 0.3514], ["Si", 0.3719, 0.6334, 0.357], ["Si", 0.6282, 0.3725, 0.3517], ["Si", 0.8812, 0.1316, 0.3483], ["Si", 0.6316, 0.8773, 0.3513], ["Si", 0.8928, 0.6138, 0.3536], ["Si", 0.0033, 0.2553, 0.3105], ["Si", 0.2538, 0.0016, 0.3125], ["Si", 0.0042, 0.7496, 0.3138], ["Si", 0.2551, 0.5084, 0.3145], ["Si", 0.5014, 0.2511, 0.3131], ["Si", 0.7528, 0.003, 0.3123], ["Si", 0.4984, 0.7513, 0.314], ["Si", 0.7555, 0.4992, 0.3134], ["Si", 0.125, 0.125, 0.2735], ["Si", 0.375, 0.375, 0.2735], ["Si", 0.125, 0.625, 0.2735], ["Si", 0.375, 0.875, 0.2735], ["Si", 0.625, 0.125, 0.2735], ["Si", 0.875, 0.375, 0.2735], ["Si", 0.625, 0.625, 0.2735], ["Si", 0.875, 0.875, 0.2735], ["Si", 0.0, 0.0, 0.2345], ["Si", 0.25, 0.25, 0.2345], ["Si", 0.0, 0.5, 0.2345], ["Si", 0.25, 0.75, 0.2345], ["Si", 0.5, 0.0, 0.2345], ["Si", 0.75, 0.25, 0.2345], ["Si", 0.5, 0.5, 0.2345], ["Si", 0.75, 0.75, 0.2345], ["Si", 0.125, 0.375, 0.1954], ["Si", 0.375, 0.125, 0.1954], ["Si", 0.125, 0.875, 0.1954], ["Si", 0.375, 0.625, 0.1954], ["Si", 0.625, 0.375, 0.1954], ["Si", 0.875, 0.125, 0.1954], ["Si", 0.625, 0.875, 0.1954], ["Si", 0.875, 0.625, 0.1954], ["Si", 0.0, 0.25, 0.1563], ["Si", 0.25, 0.0, 0.1563], ["Si", 0.0, 0.75, 0.1563], ["Si", 0.25, 0.5, 0.1563], ["Si", 0.5, 0.25, 0.1563], ["Si", 0.75, 0.0, 0.1563], ["Si", 0.5, 0.75, 0.1563], ["Si", 0.75, 0.5, 0.1563], ["Si", 0.125, 0.125, 0.1172], ["Si", 0.375, 0.375, 0.1172], ["Si", 0.125, 0.625, 0.1172], ["Si", 0.375, 0.875, 0.1172], ["Si", 0.625, 0.125, 0.1172], ["Si", 0.875, 0.375, 0.1172], ["Si", 0.625, 0.625, 0.1172], ["Si", 0.875, 0.875, 0.1172], ["Si", 0.0015, 0.9991, 0.077], ["Si", 0.2469, 0.2563, 0.0757], ["Si", 0.9961, 0.5031, 0.075], ["Si", 0.2486, 0.7541, 0.0787], ["Si", 0.4956, 0.0042, 0.0773], ["Si", 0.7561, 0.2482, 0.0778], ["Si", 0.5024, 0.4944, 0.0793], ["Si", 0.7513, 0.7512, 0.0763], ["Si", 0.1198, 0.3794, 0.0342], ["Si", 0.378, 0.1357, 0.0366], ["Si", 0.1379, 0.8865, 0.0372], ["Si", 0.3703, 0.6179, 0.0436], ["Si", 0.6359, 0.3794, 0.0401], ["Si", 0.8759, 0.1215, 0.0376], ["Si", 0.6242, 0.8811, 0.0393], ["Si", 0.8777, 0.6343, 0.0329], ["Si", 0.0245, 0.2193, 0.9962], ["Si", 0.2439, 0.0303, 0.9935], ["Si", 0.0224, 0.7593, 0.9962], ["Si", 0.2214, 0.5421, 0.9984], ["Si", 0.5275, 0.2451, 0.9996], ["Si", 0.717, 0.0305, 0.9973], ["Si", 0.5164, 0.7227, 0.0081], ["Si", 0.7281, 0.5217, 0.9949], ["O", 0.4848, 0.5073, 0.7291], ["Ge", 0.96, 0.5606, 0.5821], ["Ge", 0.3794, 0.0042, 0.7166], ["Ge", 0.5139, 0.9864, 0.48], ["O", 0.5174, 0.5628, 0.9226], ["O", 0.8683, 0.8712, 0.7532], ["O", 0.8975, 0.7282, 0.8258], ["Ge", 0.714, 0.529, 0.6319], ["Ge", 0.9557, 0.966, 0.4722], ["O", 0.9363, 0.6043, 0.904], ["O", 0.222, 0.8276, 0.5255], ["O", 0.2915, 0.691, 0.6505], ["O", 0.7608, 0.1887, 0.4272], ["O", 0.2721, 0.4999, 0.4728], ["Ge", 0.3609, 0.5803, 0.9188], ["Ge", 0.893, 0.4941, 0.7634], ["Ge", 0.224, 0.8868, 0.4784], ["N", 0.6103, 0.1296, 0.9842], ["O", 0.5647, 0.8888, 0.9243], ["Ge", 0.1857, 0.3761, 0.4581], ["O", 0.3217, 0.4866, 0.8812], ["O", 0.9036, 0.3193, 0.4869], ["Ge", 0.2131, 0.784, 0.8669], ["O", 0.9624, 0.2263, 0.5636], ["O", 0.8069, 0.2652, 0.6495], ["O", 0.3334, 0.9173, 0.7565], ["O", 0.9292, 0.5793, 0.4492], ["O", 0.2172, 0.1089, 0.7993], ["Ge", 0.6368, 0.4579, 0.7228], ["Ge", 0.6922, 0.996, 0.9112], ["O", 0.7683, 0.9657, 0.9586], ["Ge", 0.9564, 0.9146, 0.9144], ["O", 0.3562, 0.9809, 0.4794], ["Ge", 0.4313, 0.5061, 0.4735], ["O", 0.3302, 0.7474, 0.9051], ["Ge", 0.6363, 0.7845, 0.5842], ["Ge", 0.6703, 0.2527, 0.6233], ["O", 0.1504, 0.9208, 0.662], ["O", 0.6508, 0.2982, 0.7261], ["O", 0.393, 0.8797, 0.3989], ["O", 0.7666, 0.08, 0.699], ["O", 0.1739, 0.4539, 0.6656], ["O", 0.3598, 0.3045, 0.7636], ["O", 0.6715, 0.1692, 0.5802], ["Ge", 0.9615, 0.7787, 0.7815], ["O", 0.4059, 0.9103, 0.6762], ["O", 0.9437, 0.2741, 0.9602], ["Ge", 0.2886, 0.851, 0.6473], ["O", 0.0891, 0.4329, 0.4199], ["N", 0.7495, 0.8864, 0.56], ["O", 0.7, 0.2482, 0.8272], ["Ge", 0.0063, 0.3213, 0.526], ["O", 0.1254, 0.1208, 0.3988], ["Ge", 0.6558, 0.3997, 0.527], ["Ge", 0.6232, 0.1612, 0.7018], ["O", 0.8463, 0.0671, 0.4925], ["O", 0.4197, 0.7522, 0.9729], ["Ge", 0.2341, 0.9489, 0.7949], ["O", 0.9814, 0.6309, 0.7614], ["O", 0.4371, 0.2001, 0.8337], ["Ge", 0.5781, 0.2019, 0.8587], ["O", 0.7479, 0.4938, 0.8622], ["O", 0.0081, 0.47, 0.5436], ["O", 0.695, 0.5232, 0.681], ["Ge", 0.1005, 0.504, 0.7094], ["O", 0.5882, 0.0499, 0.8732], ["O", 0.6645, 0.6787, 0.6205], ["O", 0.5546, 0.7005, 0.549], ["N", 0.0592, 0.1821, 0.6466], ["O", 0.8685, 0.5037, 0.6191], ["O", 0.7523, 0.1532, 0.9111], ["Ge", 0.8418, 0.7021, 0.4664], ["O", 0.8604, 0.3896, 0.4029], ["O", 0.1209, 0.6484, 0.9868], ["O", 0.1068, 0.0036, 0.4829], ["O", 0.5625, 0.0612, 0.5216], ["O", 0.4582, 0.6643, 0.4734], ["O", 0.0595, 0.6454, 0.6861], ["Ge", 0.0224, 0.1225, 0.5983], ["O", 0.5521, 0.9219, 0.5951], ["N", 0.9081, 0.3343, 0.8846], ["N", 0.7366, 0.4611, 0.9477], ["O", 0.5449, 0.0438, 0.433], ["Ge", 0.9042, 0.2006, 0.9165], ["O", 0.9424, 0.9729, 0.4222], ["O", 0.2051, 0.3536, 0.826], ["Ge", 0.8097, 0.3572, 0.841], ["O", 0.9739, 0.4187, 0.7259], ["O", 0.8649, 0.6666, 0.5589], ["O", 0.63, 0.4052, 0.6113], ["Ge", 0.8765, 0.0397, 0.7511], ["O", 0.149, 0.0653, 0.5722], ["Ge", 0.6415, 0.019, 0.5641], ["Ge", 0.1561, 0.605, 0.6469], ["Ge", 0.837, 0.4764, 0.9052], ["Ge", 0.1317, 0.0725, 0.6789], ["O", 0.6092, 0.8569, 0.4797], ["Ge", 0.3608, 0.4655, 0.7584], ["Ge", 0.8927, 0.1312, 0.6635], ["O", 0.2953, 0.8848, 0.8377], ["O", 0.487, 0.343, 0.9656], ["Ge", 0.895, 0.8197, 0.5466], ["O", 0.2817, 0.5141, 0.9566], ["N", 0.922, 0.817, 0.4941], ["O", 0.2776, 0.2785, 0.4298], ["O", 0.369, 0.5392, 0.8035], ["N", 0.0617, 0.8272, 0.8831], ["O", 0.5646, 0.185, 0.6552], ["N", 0.1359, 0.128, 0.9825], ["Ge", 0.4172, 0.8657, 0.9378], ["O", 0.9101, 0.3997, 0.8037], ["O", 0.9998, 0.0706, 0.911], ["Ge", 0.9936, 0.6848, 0.8639], ["O", 0.488, 0.4509, 0.4292], ["O", 0.5013, 0.444, 0.5132], ["O", 0.5619, 0.3272, 0.8898], ["O", 0.735, 0.5179, 0.758], ["O", 0.5189, 0.0738, 0.7281], ["O", 0.218, 0.5194, 0.7433], ["O", 0.6563, 0.2722, 0.4931], ["O", 0.1415, 0.2966, 0.4992], ["Ge", 0.5798, 0.4144, 0.9306], ["Ge", 0.3085, 0.2408, 0.8076], ["N", 0.1965, 0.7838, 0.4399], ["O", 0.0204, 0.8617, 0.5745], ["O", 0.0936, 0.8743, 0.7864], ["O", 0.6325, 0.6226, 0.3975], ["O", 0.7928, 0.7797, 0.4251], ["O", 0.0983, 0.6183, 0.6003], ["O", 0.8129, 0.9021, 0.8907], ["O", 0.2624, 0.1117, 0.7052], ["O", 0.8875, 0.0463, 0.6182], ["Ge", 0.583, 0.714, 0.5002], ["Ge", 0.2509, 0.5057, 0.8368], ["N", 0.151, 0.6395, 0.8454], ["Ge", 0.1743, 0.9061, 0.5663], ["O", 0.2943, 0.8744, 0.5978], ["O", 0.9798, 0.8349, 0.9586], ["O", 0.9875, 0.0628, 0.7054], ["Ge", 0.7908, 0.2096, 0.4762], ["O", 0.3087, 0.9722, 0.953], ["O", 0.6222, 0.6291, 0.9925], ["O", 0.7166, 0.6291, 0.4887]]}, "structure_after_r2scan": {"lattice_angstrom": [[10.88, 0.0, 0.0], [0.0, 10.88, 0.0], [0.0, 0.0, 34.801]], "sites_fractional": [["Si", 0.0125, 0.0192, 0.3864], ["Si", 0.2243, 0.2166, 0.3905], ["Si", 0.9402, 0.4973, 0.4117], ["Si", 0.2607, 0.7896, 0.3982], ["Si", 0.4862, 0.9821, 0.3939], ["Si", 0.769, 0.2687, 0.3884], ["Si", 0.5156, 0.5168, 0.3893], ["Si", 0.7238, 0.7216, 0.3861], ["Si", 0.1405, 0.3596, 0.3473], ["Si", 0.3771, 0.1211, 0.353], ["Si", 0.1261, 0.8749, 0.3519], ["Si", 0.3651, 0.6331, 0.3574], ["Si", 0.619, 0.3711, 0.3518], ["Si", 0.8757, 0.1309, 0.3489], ["Si", 0.6243, 0.8778, 0.3517], ["Si", 0.8844, 0.6134, 0.3538], ["Si", 0.9995, 0.2524, 0.3108], ["Si", 0.2497, 0.9992, 0.3126], ["Si", 0.0011, 0.7476, 0.314], ["Si", 0.2535, 0.5068, 0.3142], ["Si", 0.4971, 0.2479, 0.3129], ["Si", 0.7499, 0.0007, 0.3124], ["Si", 0.4946, 0.7491, 0.3141], ["Si", 0.7509, 0.4959, 0.3136], ["Si", 0.125, 0.125, 0.2735], ["Si", 0.375, 0.375, 0.2735], ["Si", 0.125, 0.625, 0.2735], ["Si", 0.375, 0.875, 0.2735], ["Si", 0.625, 0.125, 0.2735], ["Si", 0.875, 0.375, 0.2735], ["Si", 0.625, 0.625, 0.2735], ["Si", 0.875, 0.875, 0.2735], ["Si", 0.0, 0.0, 0.2345], ["Si", 0.25, 0.25, 0.2345], ["Si", 0.0, 0.5, 0.2345], ["Si", 0.25, 0.75, 0.2345], ["Si", 0.5, 0.0, 0.2345], ["Si", 0.75, 0.25, 0.2345], ["Si", 0.5, 0.5, 0.2345], ["Si", 0.75, 0.75, 0.2345], ["Si", 0.125, 0.375, 0.1954], ["Si", 0.375, 0.125, 0.1954], ["Si", 0.125, 0.875, 0.1954], ["Si", 0.375, 0.625, 0.1954], ["Si", 0.625, 0.375, 0.1954], ["Si", 0.875, 0.125, 0.1954], ["Si", 0.625, 0.875, 0.1954], ["Si", 0.875, 0.625, 0.1954], ["Si", 0.0, 0.25, 0.1563], ["Si", 0.25, 0.0, 0.1563], ["Si", 0.0, 0.75, 0.1563], ["Si", 0.25, 0.5, 0.1563], ["Si", 0.5, 0.25, 0.1563], ["Si", 0.75, 0.0, 0.1563], ["Si", 0.5, 0.75, 0.1563], ["Si", 0.75, 0.5, 0.1563], ["Si", 0.125, 0.125, 0.1172], ["Si", 0.375, 0.375, 0.1172], ["Si", 0.125, 0.625, 0.1172], ["Si", 0.375, 0.875, 0.1172], ["Si", 0.625, 0.125, 0.1172], ["Si", 0.875, 0.375, 0.1172], ["Si", 0.625, 0.625, 0.1172], ["Si", 0.875, 0.875, 0.1172], ["Si", 0.0037, 0.997, 0.0777], ["Si", 0.2469, 0.2549, 0.0763], ["Si", 0.9967, 0.5021, 0.0754], ["Si", 0.2509, 0.7514, 0.0791], ["Si", 0.496, 0.0032, 0.0781], ["Si", 0.757, 0.2461, 0.0786], ["Si", 0.5026, 0.4933, 0.0801], ["Si", 0.7517, 0.7497, 0.0767], ["Si", 0.1196, 0.3763, 0.0349], ["Si", 0.3762, 0.1316, 0.0382], ["Si", 0.1385, 0.8826, 0.0385], ["Si", 0.3692, 0.6131, 0.0442], ["Si", 0.6372, 0.3785, 0.0421], ["Si", 0.8764, 0.1182, 0.0391], ["Si", 0.6209, 0.8772, 0.0405], ["Si", 0.8775, 0.632, 0.0337], ["Si", 0.0223, 0.2159, 0.9981], ["Si", 0.2444, 0.0232, 0.9954], ["Si", 0.0233, 0.7548, 0.9984], ["Si", 0.2208, 0.5371, 0.9994], ["Si", 0.5262, 0.2429, 0.0033], ["Si", 0.7186, 0.0247, 0.0002], ["Si", 0.5145, 0.7183, 0.0092], ["Si", 0.7264, 0.5188, 0.997], ["O", 0.467, 0.4839, 0.7295], ["Ge", 0.9402, 0.549, 0.5831], ["Ge", 0.3596, 0.9906, 0.7164], ["Ge", 0.4917, 0.9807, 0.4811], ["O", 0.516, 0.5549, 0.9255], ["O", 0.8577, 0.8543, 0.7542], ["O", 0.889, 0.716, 0.8284], ["Ge", 0.6927, 0.5163, 0.6327], ["Ge", 0.9369, 0.9575, 0.4722], ["O", 0.9282, 0.5959, 0.9063], ["O", 0.2097, 0.8175, 0.525], ["O", 0.2683, 0.6753, 0.6552], ["O", 0.7502, 0.1816, 0.4256], ["O", 0.2479, 0.492, 0.4745], ["Ge", 0.36, 0.5729, 0.92], ["Ge", 0.8749, 0.4778, 0.7647], ["Ge", 0.2059, 0.8815, 0.4781], ["N", 0.6155, 0.13, 0.9899], ["O", 0.5657, 0.8809, 0.9299], ["Ge", 0.1642, 0.3684, 0.4582], ["O", 0.3303, 0.4826, 0.8808], ["O", 0.8686, 0.3152, 0.491], ["Ge", 0.2083, 0.7707, 0.8685], ["O", 0.9456, 0.1987, 0.5617], ["O", 0.7866, 0.2489, 0.6504], ["O", 0.3171, 0.9042, 0.7568], ["O", 0.9118, 0.5749, 0.4502], ["O", 0.2052, 0.0921, 0.8036], ["Ge", 0.6204, 0.4394, 0.7232], ["Ge", 0.6919, 0.9866, 0.9143], ["O", 0.7682, 0.9592, 0.9616], ["Ge", 0.9564, 0.9069, 0.9161], ["O", 0.3338, 0.9826, 0.4801], ["Ge", 0.407, 0.4974, 0.4725], ["O", 0.3285, 0.7404, 0.9063], ["Ge", 0.6137, 0.7698, 0.585], ["Ge", 0.6506, 0.2392, 0.6235], ["O", 0.1309, 0.9062, 0.6633], ["O", 0.6375, 0.2799, 0.7268], ["O", 0.3862, 0.8746, 0.4017], ["O", 0.7458, 0.06, 0.6982], ["O", 0.1495, 0.4363, 0.6647], ["O", 0.3516, 0.2832, 0.768], ["O", 0.6526, 0.1539, 0.5812], ["Ge", 0.9492, 0.7628, 0.7832], ["O", 0.3854, 0.8972, 0.6761], ["O", 0.9436, 0.268, 0.9614], ["Ge", 0.2674, 0.8341, 0.6479], ["O", 0.0699, 0.4269, 0.4208], ["N", 0.7281, 0.8714, 0.5617], ["O", 0.6876, 0.2376, 0.8306], ["Ge", 0.9825, 0.306, 0.5266], ["O", 0.1165, 0.1182, 0.4013], ["Ge", 0.625, 0.3787, 0.5251], ["Ge", 0.6048, 0.145, 0.7016], ["O", 0.8261, 0.0589, 0.492], ["O", 0.4149, 0.745, 0.9745], ["Ge", 0.2222, 0.9332, 0.7963], ["O", 0.9648, 0.6132, 0.764], ["O", 0.4247, 0.1812, 0.839], ["Ge", 0.5683, 0.1897, 0.8624], ["O", 0.7361, 0.4818, 0.8657], ["O", 0.9978, 0.447, 0.5494], ["O", 0.6779, 0.5085, 0.6821], ["Ge", 0.0805, 0.4797, 0.7097], ["O", 0.5837, 0.0386, 0.8775], ["O", 0.6403, 0.6649, 0.6219], ["O", 0.5335, 0.6858, 0.5498], ["N", 0.0381, 0.1675, 0.6471], ["O", 0.8473, 0.4934, 0.6201], ["O", 0.7509, 0.1439, 0.9141], ["Ge", 0.8197, 0.6954, 0.4664], ["O", 0.8413, 0.3889, 0.4049], ["O", 0.1215, 0.6446, 0.9884], ["O", 0.0856, 0.9937, 0.4864], ["O", 0.5369, 0.0499, 0.5243], ["O", 0.4343, 0.6552, 0.4746], ["O", 0.04, 0.6251, 0.6894], ["Ge", 0.0062, 0.1042, 0.5985], ["O", 0.5308, 0.9073, 0.5966], ["N", 0.9018, 0.326, 0.8863], ["N", 0.7329, 0.452, 0.9506], ["O", 0.5323, 0.0389, 0.435], ["Ge", 0.9028, 0.1925, 0.9181], ["O", 0.933, 0.9671, 0.4222], ["O", 0.1978, 0.337, 0.8313], ["Ge", 0.7982, 0.3465, 0.8439], ["O", 0.9525, 0.3991, 0.7273], ["O", 0.8495, 0.6534, 0.558], ["O", 0.6096, 0.3919, 0.6126], ["Ge", 0.8553, 0.022, 0.7502], ["O", 0.1431, 0.0494, 0.5775], ["Ge", 0.62, 0.0037, 0.5651], ["Ge", 0.1332, 0.5912, 0.6487], ["Ge", 0.8305, 0.4673, 0.9077], ["Ge", 0.1117, 0.0587, 0.6793], ["O", 0.5844, 0.8494, 0.4819], ["Ge", 0.3444, 0.4422, 0.7593], ["Ge", 0.8729, 0.1145, 0.6632], ["O", 0.2893, 0.8685, 0.8381], ["O", 0.4832, 0.34, 0.9696], ["Ge", 0.8738, 0.8092, 0.5464], ["O", 0.2759, 0.5064, 0.9568], ["N", 0.8992, 0.8097, 0.4944], ["O", 0.265, 0.2752, 0.4315], ["O", 0.3513, 0.5248, 0.8027], ["N", 0.0577, 0.8157, 0.885], ["O", 0.5439, 0.1738, 0.6558], ["N", 0.1338, 0.1208, 0.9874], ["Ge", 0.4146, 0.8585, 0.9393], ["O", 0.8944, 0.3874, 0.8055], ["O", 0.0, 0.0629, 0.9133], ["Ge", 0.987, 0.6739, 0.8661], ["O", 0.4695, 0.4486, 0.4284], ["O", 0.4726, 0.427, 0.5117], ["O", 0.5506, 0.3123, 0.8944], ["O", 0.7166, 0.4992, 0.7591], ["O", 0.4989, 0.0599, 0.7281], ["O", 0.1975, 0.4816, 0.7439], ["O", 0.6267, 0.2538, 0.4903], ["O", 0.1124, 0.2841, 0.4974], ["Ge", 0.5761, 0.4057, 0.9335], ["Ge", 0.298, 0.223, 0.812], ["N", 0.1823, 0.7834, 0.4388], ["O", 0.9998, 0.8595, 0.5728], ["O", 0.0832, 0.8546, 0.7893], ["O", 0.6233, 0.6179, 0.3993], ["O", 0.7744, 0.7789, 0.426], ["O", 0.0723, 0.6155, 0.6032], ["O", 0.8114, 0.8926, 0.8935], ["O", 0.241, 0.0976, 0.7066], ["O", 0.8707, 0.0288, 0.6186], ["Ge", 0.5602, 0.7044, 0.5008], ["Ge", 0.2432, 0.4913, 0.839], ["N", 0.144, 0.6241, 0.8494], ["Ge", 0.158, 0.8919, 0.5659], ["O", 0.2706, 0.8428, 0.5983], ["O", 0.9827, 0.8328, 0.961], ["O", 0.9671, 0.0489, 0.7059], ["Ge", 0.7673, 0.1992, 0.4752], ["O", 0.3086, 0.9678, 0.9547], ["O", 0.6221, 0.6271, 0.994], ["O", 0.6949, 0.6223, 0.4889]]}, "definitions": "The barrier for holes is the channel's valence edge less the insulator's, and that for electrons is the insulator's conduction edge less the channel's. By our own rule, the glass's valence edge passes over one filled level for every 20 anions, which in oxides usually puts it 0.2 to 0.7 eV under the highest, and with nitrogen can put it further. Its conduction edge passes over up to as many empty levels that are spread over fewer than ten atoms.", "notes_on_the_results": {"why_null": "Most of this design's stacks have no gap, so charge can cross their interfaces and pin the line-up. The mean barriers are left null, as are those of each stack with no gap."}, "run_times": ["r²SCAN and HSE06 on the channel's crystal in our DFT code (8 atoms): 26 s on 16 vCPUs (Intel Xeon).", "melt, quench and vibrations of the glass with PET-MAD, 6 runs (116 atoms): 1,190 to 2,680 s each on 4 vCPUs (AMD EPYC, Intel Xeon).", "r²SCAN relaxation of the glass in our DFT code, 6 runs (116 atoms): 173 to 667 s each on 16 vCPUs (AMD EPYC).", "levels of the glass in our DFT code, once with HSE06 and twice with dielectric-dependent PBE0, 6 runs (116 atoms): 464 to 934 s each on 16 vCPUs (AMD EPYC).", "melt and quench of the insulator on the channel with PET-MAD, 10 runs (231 atoms): 1,134 to 1,580 s each on 16 vCPUs (AMD EPYC).", "r²SCAN relaxation of the stack in our DFT code, 10 runs (231 atoms): 159 to 638 s each on 16 vCPUs (AMD EPYC, Intel Xeon)."]}